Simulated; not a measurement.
{"formula": "Gd2CoGa8", "space_group": "P4/mmm", "property": "Mössbauer parameters", "of": {"nucleus": "155Gd"}, "method": {"name": "r²SCAN", "program": "dft", "known_error": "In our tests its isomer shifts missed 17 measured ones by 0.02 mm/s on average, of a range of 0.7."}, "notes": ["The parameters are for atoms at rest. Velocities are for the γ ray of 86.5 keV. The coupling is eQVzz, for the ground level's tabulated quadrupole moment Q of +1270 mb (Stone, IAEA, INDC(NDS)-0833, 2021).", "The isomer shift is against a source in SmPd₃, from the density at the nucleus by a straight line that is fitted to the measured shifts of 17 sites. Thirteen of those sites are in closely related silicides, and none is in an oxide. In our tests on three metals, Vzz was 0.4 to 1.6 times the measured one.", "Spin–orbit coupling is left out, which can move the gradients at and beside Gd. In our tests it moved some heavy elements' by next to nothing, and Bi's in Bi₂Se₃ by over half.", "The gradients are those of the magnetic state, whose order, uneven filling of the orbitals or slight distortion can give a site a gradient or an asymmetry that the structure's symmetry forbids.", "Where the asymmetry is near 1, the signs and Vzz's axis say little.", "The remaining notes are on the crystal's structure and ground state.", "r²SCAN puts the magnetic metals Cr, Fe and Co too low in energy beside many of their compounds, so one that has been made can seem unstable, most of all where that element is among its competing phases.", "r²SCAN can choose the wrong magnetic order in a metal."], "caution": "Some of these results are doubtful; see the notes after them.", "values": {"sites": {"Gd": {"isomer_shift_mm_per_s": 0.54, "quadrupole_coupling_mm_per_s": 0.15, "Vzz_1e21_V_per_m2": 0.33, "asymmetry": 0.98}}}, "structure": {"cell": {"a": 4.219, "c": 11.08}, "sites": [["Gd", "2g", 0, 0, 0.3047], ["Co", "1a", 0, 0, 0], ["Ga", "2e", 0, 0.5, 0.5], ["Ga", "2h", 0.5, 0.5, 0.3024], ["Ga", "4i", 0, 0.5, 0.1147]], "relaxed_in": "r²SCAN", "starting_structure": "a calculated one from the Materials Project"}, "ground_state": {"method": "r²SCAN", "program": "dft", "energy_above_hull_meV_per_atom": 23, "magnetic_order": "antiferromagnetic"}, "notes_on_the_results": {"notes": ["At Gd, a coarser mesh of k-points changes the quadrupole coupling by 0.02 mm/s.", "At Gd the asymmetry is so near 1 that the quadrupole coupling and Vzz have no sign.", "No hyperfine field is given, since in our tests at Eu and Gd its contact part was 3 to 8 times the whole measured field."]}, "run_times": {"this_property": ["r²SCAN single point with electric field gradients, 2 runs (22 atoms, spin-polarised): 83 s (520 k-points) and 1.9 min (240 k-points) on 16 vCPUs."]}}